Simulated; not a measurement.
{"formula": "Y4PtAsTe2", "space_group": "P2/m", "property": "Bader charges", "method": {"name": "r²SCAN+rVV10, with Bader's analysis of the density", "program": "our DFT code", "known_error": "In our tests on over 100 crystals, our DFT code's and VASP's mean charges of an element differed by 0.01 e in the median, and by about 0.3 e at most, in perchlorates, where our DFT code's match a calculation with all the electrons."}, "notes": ["A Bader charge is not an oxidation state: in a salt it's usually smaller, and in an alloy it also counts how the atoms share the space.", "Our own script averages the atoms' charges, and gives any maximum of the density on a bond between two like atoms of a non-metal or metalloid to those atoms.", "Electrons between the atoms, as in an electride, count as an atom's unless the density has a maximum there.", "The values leave out spin–orbit coupling."], "values": {"mean_charges_e": {"Y": 1.76, "Pt": -2.3, "As": -1.93, "Te": -1.4}, "mean_basin_volumes_Å3": {"Y": 16.1, "Pt": 36.0, "As": 34.0, "Te": 40.4}}, "structure": {"cell": {"a": 7.34, "b": 4.16, "c": 7.459, "beta": 109.2}, "sites": [["Y", "2m", 0.2586, 0, 0.78], ["Y", "2n", 0.2291, 0.5, 0.2108], ["Pt", "1a", 0, 0, 0], ["As", "1e", 0.5, 0.5, 0], ["Te", "1f", 0, 0.5, 0.5], ["Te", "1g", 0.5, 0, 0.5]], "relaxed_in": "r²SCAN+rVV10", "starting_structure": "a calculated one from the Alexandria database"}, "ground_state": {"method": "r²SCAN+rVV10", "program": "our DFT code", "energy_above_hull_meV_per_atom": 64, "magnetic_order": "none"}, "run_times": {"this_property": ["Our DFT code, r²SCAN+rVV10 single point with Bader charges (8 atoms, 384 k-points): 15 s on 16 vCPUs (AMD EPYC)."]}}